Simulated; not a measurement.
{"formula": "ScNi2In2", "space_group": "P-3m1", "property": "plasma frequency and Fermi velocity", "method": {"name": "r²SCAN", "program": "The DFT code and BoltzTraP2 26.3.1", "known_error": "In our tests on 28 metals, its plasma frequencies missed the measured ones by 13% in the median and were mostly too high, most of all in the magnets Fe and FeSn, at 1.7 and 2.6 times the measured."}, "notes": ["BoltzTraP2 interpolated the bands from 238 irreducible k-points. The sums over the Fermi surface are at 300 K, without spin–orbit coupling. The plasma frequency is Drude's, unscreened. All electrons are taken to have one mean free path λ, which isn't calculated. Correlations that make electrons heavier are left out."], "structure": {"cell": {"a": 4.411, "c": 5.205}, "sites": [["Sc", "1a", 0, 0, 0], ["Ni", "2d", "1/3", "2/3", 0.142], ["In", "2d", "1/3", "2/3", 0.6469]], "relaxed_in": "r²SCAN", "starting_structure": "a calculated one from the Alexandria database"}, "values": {"plasma_frequency_eV": 4.43, "rms_fermi_velocity_1e5_m_per_s": 6.3, "resistivity_times_mean_free_path_1e-16_ohm_m2": 16.2, "lowest_plasma_frequency_eV": 3.83, "highest_plasma_frequency_eV": 5.43, "resistivity_times_mean_free_path_along_best_axis_1e-16_ohm_m2": 10.9, "resistivity_times_mean_free_path_along_worst_axis_1e-16_ohm_m2": 21.3}, "ground_state": {"method": "r²SCAN", "program": "dft", "energy_above_hull_meV_per_atom": 13, "magnetic_order": "none"}, "notes_on_the_results": {"notes": ["The plasma frequency is 3.83 eV in the ab plane and 5.43 along c, with a root mean square of 4.43. On their own k-mesh, these sums have 0.33 states per eV and atom at the Fermi level.", "The resistivity times λ is 21.3 × 10⁻¹⁶ Ω m² in the ab plane and 10.9 along c, with a harmonic mean of 16.2."]}, "run_times": {"this_property": ["r²SCAN single point with band energies, 3 runs (5 atoms, 486 k-points): from 11 s (bands at 101 k-points) to 14 s (bands at 320 k-points) on 4 vCPUs (AMD EPYC), summing to 38 s.", "BoltzTraP2, band interpolation and Boltzmann transport, 2 runs (5 atoms, 4 bands): 5 s (101 irreducible k-points) and 6 s (238 irreducible k-points) on 4 vCPUs (AMD EPYC).", "Together these used 3.3 vCPU-minutes."]}}